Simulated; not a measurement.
{"formula": "Ti3CoNi2", "space_group": "P4/mmm", "property": "Bader charges", "method": {"name": "r²SCAN, with Bader's analysis of the density", "program": "our DFT code", "known_error": "In our tests on over 100 crystals, our DFT code's and VASP's mean charges of an element differed by 0.01 e in the median, and by about 0.3 e at most, in perchlorates, where our DFT code's match a calculation with all the electrons."}, "notes": ["Sites are numbered by element in the order of the structure's list, and are given only where an element's atoms differ by 0.05 e or more.", "A Bader charge is not an oxidation state: in a salt it's usually smaller, and in an alloy it also counts how the atoms share the space.", "Our own script averages the atoms' charges, and gives any maximum of the density on a bond between two like atoms of a non-metal or metalloid to those atoms.", "Electrons between the atoms, as in an electride, count as an atom's unless the density has a maximum there.", "The remaining notes are on the crystal's structure and ground state.", "r²SCAN puts the magnetic metals Cr, Fe and Co too low in energy beside many of their compounds, so one that has been made can seem unstable, most of all where that element is among its competing phases.", "r²SCAN can give a metal moments that are too large, or that the real one lacks, and can choose the wrong order."], "values": {"mean_charges_e": {"Ti": 1.31, "Co": -1.26, "Ni": -1.34}, "charges_of_unlike_sites_e": {"Ti1": 1.26, "Ti2": 1.34}, "mean_basin_volumes_Å3": {"Ti": 10.1, "Co": 16.3, "Ni": 16.9}}, "structure": {"cell": {"a": 2.955, "c": 9.209}, "sites": [["Ti", "1a", 0, 0, 0], ["Ti", "2g", 0, 0, 0.3357], ["Co", "1d", 0.5, 0.5, 0.5], ["Ni", "2h", 0.5, 0.5, 0.1824]], "relaxed_in": "r²SCAN", "starting_structure": "a calculated one from the Alexandria database"}, "ground_state": {"method": "r²SCAN", "program": "our DFT code", "energy_above_hull_meV_per_atom": 47, "magnetic_order": "ferrimagnetic"}, "run_times": {"this_property": ["Our DFT code, r²SCAN single point with Bader charges (6 atoms, 1,152 k-points, spin-polarised): 78 s on 4 vCPUs (Intel Xeon)."]}}